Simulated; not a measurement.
{"formula": "Cu3Au4Al2", "space_group": "C2/m", "property": "orbital make-up of the electronic states", "method": {"name": "r²SCAN, with Löwdin's projections of the states", "program": "our DFT code", "known_error": "In our tests on 61 crystals, our DFT code and VASP agreed within 0.05 eV on a centre and 1 point on a share nine times in ten, but another choice of orbitals often changes a share by 10 to 60% of itself, and typically moves a centre by 0.1 eV, or by 0.3 for an early metal's d and 0.7 for a metal's p."}, "notes": ["Our DFT code projects the states on free atoms' orbitals, made orthogonal by Löwdin's method, and our own script averages over energy, so counts and shares are approximate.", "A shell's centre is the mean energy of the middle 80% of its filled states, over all its element's atoms, and its marks are the means around their 10% and 90% points. Its count includes its share of the bonds, so a formally empty shell has one too.", "Energies are from the Fermi level, and states are counted down to −12 eV, or −17 for Al 3p. A shell may have gaps between its marks, so its centre is a mean and needn't be a level. Weight in a distant band can pull a mark far out, and the centre too.", "Densities of states are of both spins, and are converged to about 5%, except beside narrow peaks and in dips. Those at the Fermi level are averaged over about 0.1 eV, so beside a steep edge they take in its tail.", "These states are calculated without spin–orbit coupling, which would split Au 5d."], "caution": "Some of these results are doubtful; see the notes after them.", "structure": {"cell": {"a": 8.222, "b": 4.044, "c": 8.159, "beta": 101.45}, "sites": [["Cu", "2a", 0, 0, 0], ["Cu", "4i", 0.3376, 0, 0.454], ["Au", "4i", 0.0157, 0, 0.3325], ["Au", "4i", 0.3362, 0, 0.1129], ["Al", "4i", 0.3234, 0, 0.771]], "relaxed_in": "r²SCAN", "starting_structure": "a calculated one from the Alexandria database"}, "values": {"filled_shells": {"Cu 3d": {"electrons_per_atom": 9.8, "centre_eV": -2.94, "lower_mark_eV": -4.6, "upper_mark_eV": -2.1}, "Au 5d": {"electrons_per_atom": 9.7, "centre_eV": -5.5, "lower_mark_eV": -7.1, "upper_mark_eV": -3.2}, "Al 3p": {"electrons_per_atom": 2.7, "centre_eV": -4.43, "lower_mark_eV": -8.1, "upper_mark_eV": -0.7}}, "states_at_the_fermi_level_per_eV_per_atom": 0.27, "mean_states_per_eV_per_atom_in_ranges_from_the_fermi_level": {"−1.5 to 0 eV": 0.3, "−0.3 to 0 eV": 0.28, "0 to 0.3 eV": 0.27, "0 to 1.5 eV": 0.24}, "shares_at_the_fermi_level_percent": {"Al 3p": 33, "Au 5d": 15, "Cu 3d": 11, "the rest": 41}, "states_at_the_fermi_level_per_eV_per_atom_of_its_element": {"Cu 3d": 0.091, "Au 5d": 0.089, "Al 3p": 0.4}}, "ground_state": {"method": "r²SCAN", "program": "our DFT code", "energy_above_hull_meV_per_atom": 16, "magnetic_order": "none"}, "notes_on_the_results": {"notes": ["Within 1.5 eV of the Fermi level the density of states, per eV and atom and averaged over about 0.1 eV, is highest (0.37) at the lower end of that range. Within 1.5 eV of the Fermi level it is lowest (0.21) at +1.20 eV.", "The rest of the states lies in shells that aren't named, such as most elements' outer s, or in no orbital, as between the atoms. At the Fermi level it is so large that the named shells are a poor description. Most metals' empty p shells aren't projected on, so their neighbours' counts and shares take in part of that weight."]}, "run_times": {"this_property": ["Our DFT code, r²SCAN single point with density of states (9 atoms, 500 k-points, 2,916-point k-mesh for the density of states): 39 s on 16 vCPUs (AMD EPYC)."]}}